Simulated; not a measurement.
{"formula": "Sn2SeS", "space_group": "Pmc2_1", "property": "electric field gradients and quadrupole couplings", "method": {"name": "r²SCAN+rVV10", "program": "dft", "known_error": "In our tests on 74 crystals, 83 quadrupole couplings of various elements lay typically 10% from the measured ones, and within 25% four times in five, though small ones can be far off."}, "notes": ["The gradients are for atoms at rest. Vzz is the tensor's principal value of largest size. A coupling is the size of eQVzz/h, for the isotope's tabulated quadrupole moment Q (Stone, IAEA, INDC(NDS)-0833, 2021). A site's number counts its element's sites in the structure's order.", "Spin–orbit coupling is left out, which can move the gradients at and beside Sn. In our tests it moved some heavy elements' by next to nothing, and Bi's in Bi₂Se₃ by over half."], "caution": "The crystal's structure or ground state is in some doubt; see the notes after the results.", "structure": {"cell": {"a": 4.034, "b": 4.538, "c": 11.339}, "sites": [["Sn", "2a", 0, 0.1071, 0], ["Sn", "2b", 0.5, 0.3547, 0.2362], ["Se", "2a", 0, 0.2367, 0.7602], ["S", "2b", 0.5, 0.2631, 0.4642]], "relaxed_in": "r²SCAN+rVV10", "starting_structure": "a calculated one from the Materials Project"}, "values": {"sites": {"Sn1": {"Vzz_1e21_V_per_m2": -11.6, "asymmetry": 0.37}, "Sn2": {"Vzz_1e21_V_per_m2": -12.4, "asymmetry": 0.29}, "Se": {"Vzz_1e21_V_per_m2": -6.8, "asymmetry": 0.34}, "S": {"Vzz_1e21_V_per_m2": -4.69, "asymmetry": 0.16, "Vzz_axis": "at 60° to its shortest bond (to Sn)", "isotope": "33S", "quadrupole_coupling_size_MHz": 7.87, "highest_NQR_line_MHz": 3.95}}}, "ground_state": {"method": "r²SCAN+rVV10", "program": "dft", "energy_above_hull_meV_per_atom": 5, "magnetic_order": "none"}, "notes_on_the_results": {"notes": ["By Löwdin's projections, S's p orbital along the axis of Vzz holds 1.64 electrons, and the two across it 1.49 each on average. These counts move charge from anions to cations, so they compare only between sites with like neighbours, and to about 0.03 electron. In our tests an imbalance of under 0.2 electron followed the gradient poorly.", "The remaining notes are on the crystal's structure and ground state.", "At its size, the gap in r²SCAN+rVV10 is typically 20 to 40% too narrow, by our tests, and can be under half the real one."]}, "run_times": {"this_property": ["r²SCAN+rVV10 single point with electric field gradients (8 atoms, 192 k-points): 22 s on 4 vCPUs (AMD EPYC).", "r²SCAN+rVV10 single point (8 atoms, 192 k-points): 30 s on 4 vCPUs (AMD EPYC).", "Together these used 3.5 vCPU-minutes."]}}